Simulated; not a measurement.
{"material": "Ti₂Ga₃ on diamond(111)", "family": "contacts to diamond", "design": {"semiconductor": "diamond", "face": "(111)", "contact": "Ti2Ga3", "termination": null}, "name": "Ti₂Ga₃ on diamond(111)", "semiconductor": "diamond", "semiconductor_face": "(111)", "contact": "Ti2Ga3", "contact_structure": "relaxed from COD 1522704", "contact_space_group": "P4/m", "spin": "none, so any magnetic order is left out", "terminating_element": null, "segregated_element": null, "method": "Periodic cells of alternating semiconductor and contact, each with two interfaces and its own orientation of the contact, which takes the strain. The learned potential PET-MAD chose each cell's endings and arrangement. Our DFT code then relaxed all but the semiconductor's middle in r²SCAN (PAW, 480 eV). A barrier joins r²SCAN's Fermi level to the bulk's HSE06 band edges through the electrostatic potential in that middle, with spin–orbit coupling in the valence edge. It and the interface energy are means of the cell's two interfaces. The interface energy is against the bulk semiconductor and the strained contact, whose strain energy is the learned potential's, at the chemical potentials given, which are in the middle of any range that is left free, and against the pure element for any added atoms. That with no reservoir has each cell at the potentials that favour it least, of those that the two crystals allow. A relaxation has settled once its forces are under 0.12 eV/Å and the next step promises under 0.03 eV, or once they are under 0.35 eV/Å and two steps have gained under 0.03 eV.", "check_against_measurements": {"summary": "This method failed its comparison with measurements on such contacts. Against published hole barriers of 38 contacts on bare or terminated diamond, it was 0.62 eV off (root mean square), and 0.31 eV too high on average. The difference between two contacts or terminations was 0.66 eV off, which ties with the 0.67 eV of predicting none. Compounds and interface energies are unchecked. That comparison came before terminated faces were made to keep their order, and a rerun of most of those cases was no better. The calculated gap is 5.30 eV, against a measured 5.47 (as quoted by Baumann and Nemanich, Journal of Applied Physics 83, 2072, 1998). So these values are this method's, and aren't known to be a real contact's.", "properties": {}}, "notes": ["every interface is clean and at 0 K; the search lets the outer 3 to 4 Å of each crystal mix, which for a reactive metal can take up most or all of the contact, as that may be only 11 Å thick", "the search is short and can miss the lowest arrangement, and the barriers have no image lowering or band bending", "the k-mesh is shifted to leave out the zone's centre, so states at a band's very edge aren't sampled; a negative barrier means that the Fermi level lies in the band, and its size is rough", "VASP supplied the band edges' small steps from the k-mesh to the true extrema, and the spin–orbit shift"], "electron_barrier_eV": 3.95, "hole_barrier_eV": 1.35, "hse06_band_gap_eV": 5.3, "interface_energy_J_per_m2": 2.86, "interface_energy_with_no_reservoir_J_per_m2": 3.38, "values_are": "means over the cells", "cells_without_a_result": 0, "barrier_standard_error_eV": 0.14, "barrier_standard_error_is": "from these cells' scatter", "chemical_potentials_against_the_elements_eV": {"C": 0.0, "Ti": -0.64, "Ga": -0.43}, "cells": [{"contact_face": "(100)", "contact_strains_percent": [4.8, -5.0], "area_angstrom2": 49.4, "formula": "C182Ga30Ti24", "electron_barrier_eV": 4.09, "hole_barrier_eV": 1.21, "interface_energy_J_per_m2": 2.85, "k_mesh": [4, 4, 1], "largest_force_eV_per_angstrom": 0.225, "relaxation_settled": true, "thickest_mixed_layer_angstrom": 0.0, "contact_atoms": 54, "contact_atoms_over_3.6_angstrom_from_the_semiconductors": 38, "structure_from_the_learned_potential": {"lattice_angstrom": [[7.553, 0.0, 0.0], [-3.777, 6.541, 0.0], [-2.517, -1.767, 38.112]], "species": ["Ga", "Ga", "Ti", "Ti", "Ga", "Ga", "Ga", "Ga", "Ti", "Ti", "Ti", "Ti", "C", "C", "C", "C", "C", "C", "C", "C", "C", "C", "C", "C", "C", "C", "C", "C", "C", "C", "C", "C", "C", "C", "C", "C", "C", "C", "C", "C", "C", "C", "C", "C", "C", "C", "C", "C", "C", "C", "C", "C", "C", "C", "C", "C", "C", "C", "C", "C", "C", "C", "C", "C", "C", "C", "C", "C", "C", "C", "C", "C", "C", "C", "C", "C", "C", "C", "C", "C", "C", "C", "C", "C", "C", "C", "C", "C", "C", "C", "C", "C", "C", "C", "C", "C", "C", "C", "C", "C", "C", "C", "C", "C", "C", "C", "C", "C", "C", "C", "C", "C", "C", "C", "C", "C", "C", "C", "C", "C", "C", "C", "C", "C", "C", "C", "C", "C", "C", "C", "C", "C", "C", "C", "C", "C", "C", "C", "C", "C", "C", "C", "C", "C", "C", "C", "C", "C", "C", "C", "C", "C", "C", "C", "C", "C", "C", "C", "C", "C", "C", "C", "C", "C", "C", "C", "C", "C", "C", "C", "C", "C", "C", "C", "C", "C", "C", "C", "C", "C", "C", "C", "C", "C", "C", "C", "C", "C", "C", "C", "C", "C", "C", "C", "Ti", "Ti", "Ti", "Ti", "Ga", "Ga", "Ga", "Ga", "Ti", "Ti", "Ga", "Ga", "Ti", "Ti", "Ga", "Ga", "Ga", "Ga", "Ga", "Ga", "Ti", "Ti", "Ga", "Ga", "Ti", "Ti", "Ga", "Ga", "Ti", "Ti", "Ga", "Ga", "Ti", "Ti", "Ga", "Ga", "Ga", "Ga", "Ga", "Ga", "Ti", "Ti"], "cartesian_positions_angstrom": [[2.518, 1.698, -14.886], [6.293, 1.683, -14.793], [4.43, 3.633, -14.614], [0.606, 3.631, -14.615], [2.519, 5.779, -14.021], [-1.255, 5.611, -13.944], [2.522, 3.288, -12.677], [-1.26, 3.203, -12.59], [4.202, 1.269, -12.477], [0.838, 1.273, -12.476], [4.268, 5.159, -12.24], [0.772, 5.156, -12.241], [2.517, -0.008, -12.07], [2.525, 4.358, -10.568], [0.023, 0.014, -10.569], [5.023, 0.012, -10.573], [-1.253, 2.191, -10.557], [-1.256, 6.518, -10.538], [1.266, 2.174, -10.524], [3.782, 2.174, -10.524], [-0.009, 4.35, -10.481], [-2.5, 4.346, -10.482], [6.298, 0.729, -10.107], [3.779, 5.092, -10.051], [2.523, 2.893, -10.051], [1.27, 5.092, -10.054], [5.042, 2.9, -10.034], [0.007, 2.903, -10.039], [3.781, 0.723, -10.026], [1.265, 0.726, -10.02], [-1.256, 5.07, -9.995], [6.297, 0.728, -8.5], [2.52, 2.91, -8.482], [3.776, 5.093, -8.474], [1.267, 5.092, -8.479], [5.044, 2.902, -8.468], [0.002, 2.899, -8.473], [3.781, 0.724, -8.472], [1.263, 0.729, -8.466], [-1.257, 5.09, -8.458], [2.52, 5.821, -7.974], [1.263, 3.634, -7.971], [5.041, 1.451, -7.97], [2.526, 1.456, -7.965], [0.006, 5.813, -7.964], [-0.002, 1.45, -7.97], [-2.517, 5.816, -7.963], [3.778, 3.633, -7.976], [-1.252, 3.632, -7.959], [0.005, 5.813, -6.422], [1.267, 3.635, -6.422], [2.523, 1.455, -6.421], [2.522, 5.817, -6.422], [5.046, 1.452, -6.422], [-0.001, 1.454, -6.424], [-2.512, 5.811, -6.421], [3.78, 3.637, -6.429], [-1.255, 3.631, -6.419], [3.784, 2.182, -5.918], [1.262, 2.179, -5.913], [2.525, 4.363, -5.907], [1.262, 6.541, -5.91], [0.005, 4.359, -5.913], [7.56, 0.0, -5.914], [5.038, 4.358, -5.91], [-1.255, 6.542, -5.908], [6.299, 2.181, -5.901], [3.775, 2.18, -4.376], [1.265, 2.183, -4.371], [2.52, 4.368, -4.365], [5.039, -0.002, -4.369], [-0.003, 4.359, -4.374], [3.772, 6.539, -4.372], [6.292, 2.186, -4.361], [-2.513, 4.359, -4.373], [2.52, 0.005, -4.367], [5.03, 2.908, -3.853], [3.784, 5.087, -3.855], [6.296, 0.731, -3.853], [0.005, 2.907, -3.853], [-1.258, 5.09, -3.854], [1.255, 0.727, -3.856], [2.521, 2.912, -3.855], [1.254, 5.085, -3.854], [3.781, 0.728, -3.853], [5.036, 2.907, -2.313], [3.777, 5.088, -2.313], [6.294, 0.727, -2.313], [0.0, 2.907, -2.313], [-1.259, 5.088, -2.313], [1.259, 0.727, -2.313], [2.518, 2.907, -2.313], [1.259, 5.088, -2.313], [3.777, 0.727, -2.313], [-1.259, 3.634, -1.799], [-2.518, 5.814, -1.799], [0.0, 1.454, -1.799], [1.259, 3.634, -1.799], [0.0, 5.814, -1.799], [2.518, 1.454, -1.799], [3.777, 3.634, -1.799], [2.518, 5.814, -1.799], [5.036, 1.454, -1.799], [-1.259, 3.634, -0.257], [-2.518, 5.814, -0.257], [0.0, 1.454, -0.257], [1.259, 3.634, -0.257], [0.0, 5.814, -0.257], [2.518, 1.454, -0.257], [3.777, 3.634, -0.257], [2.518, 5.814, -0.257], [5.036, 1.454, -0.257], [0.0, 4.361, 0.257], [-1.259, 6.541, 0.257], [1.259, 2.18, 0.257], [2.518, 4.361, 0.257], [1.259, 6.541, 0.257], [3.777, 2.18, 0.257], [5.036, 4.361, 0.257], [0.0, 0.0, 0.257], [-1.259, 2.18, 0.257], [0.0, 4.361, 1.799], [-1.259, 6.541, 1.799], [1.259, 2.18, 1.799], [2.518, 4.361, 1.799], [1.259, 6.541, 1.799], [3.777, 2.18, 1.799], [5.036, 4.361, 1.799], [0.0, 0.0, 1.799], [-1.259, 2.18, 1.799], [1.259, 5.088, 2.313], [3.777, 0.727, 2.313], [2.518, 2.907, 2.313], [3.777, 5.088, 2.313], [6.294, 0.727, 2.313], [5.036, 2.907, 2.313], [-1.259, 5.088, 2.313], [1.259, 0.727, 2.313], [0.0, 2.907, 2.313], [1.254, 5.09, 3.852], [3.778, 0.736, 3.853], [2.525, 2.907, 3.853], [3.774, 5.093, 3.859], [6.294, 0.729, 3.855], [5.031, 2.908, 3.855], [-1.255, 5.088, 3.853], [1.258, 0.728, 3.855], [-0.003, 2.915, 3.856], [-1.268, 3.637, 4.366], [-0.001, 5.824, 4.361], [0.001, 1.457, 4.361], [2.511, 5.816, 4.37], [1.267, 3.635, 4.359], [2.517, 1.456, 4.366], [-2.514, 5.814, 4.36], [3.777, 3.639, 4.372], [5.037, 1.456, 4.368], [-0.003, 5.821, 5.898], [-1.258, 3.637, 5.907], [1.26, 3.636, 5.9], [-0.002, 1.45, 5.904], [2.514, 5.818, 5.917], [2.519, 1.461, 5.914], [-2.519, 5.816, 5.905], [5.031, 1.456, 5.913], [3.772, 3.63, 5.926], [0.002, 4.364, 6.4], [1.254, 2.184, 6.41], [6.294, 2.183, 6.408], [-1.259, 6.55, 6.411], [5.033, 4.358, 6.418], [2.516, 4.361, 6.422], [3.776, 6.536, 6.42], [5.028, 0.006, 6.417], [3.778, 2.18, 6.446], [-0.003, 4.382, 7.936], [1.258, 2.176, 7.967], [-1.253, 2.183, 7.964], [2.52, 0.011, 7.979], [1.257, 6.547, 7.986], [7.55, 0.01, 7.994], [5.034, 4.355, 8.0], [2.522, 4.358, 8.003], [3.774, 2.184, 8.055], [1.244, 5.097, 8.424], [-1.247, 5.105, 8.424], [6.294, 0.734, 8.466], [1.257, 0.726, 8.472], [0.002, 2.933, 8.48], [3.777, 0.721, 8.498], [5.056, 2.891, 8.511], [2.495, 2.894, 8.515], [3.78, 5.087, 8.515], [-0.003, 2.903, 10.015], [-1.993, 4.275, 10.183], [1.992, 4.275, 10.186], [5.874, 1.613, 10.427], [1.677, 1.616, 10.429], [-0.001, 6.243, 10.538], [3.777, 6.122, 10.623], [0.001, 3.809, 11.911], [3.776, 3.648, 11.946], [-1.864, 5.794, 12.561], [1.862, 5.794, 12.562], [3.775, 1.208, 12.736], [-0.002, 1.187, 12.829], [5.682, 2.946, 13.647], [1.87, 2.947, 13.649], [-0.001, 5.02, 14.317], [3.776, 4.989, 14.261], [1.902, 0.559, 14.872], [5.663, 0.558, 14.873], [-0.001, 2.657, 15.541], [3.776, 2.66, 15.543], [-1.895, 4.67, 16.148], [1.898, 4.67, 16.148], [0.001, 6.429, 16.892], [3.777, 6.439, 16.891], [5.665, 1.842, 17.217], [1.889, 1.842, 17.217], [0.001, 3.833, 18.027], [3.778, 3.828, 18.029], [-1.887, 5.815, 18.842], [1.888, 5.815, 18.841], [-0.001, 1.223, 19.164], [3.776, 1.233, 19.165], [5.673, 2.99, 19.906], [1.881, 2.99, 19.907], [0.0, 5.001, 20.517], [3.777, 5.006, 20.515], [1.904, 0.559, 21.189], [5.662, 0.559, 21.187], [0.001, 2.672, 21.791], [3.778, 2.644, 21.743], [-1.91, 4.711, 22.411], [1.913, 4.712, 22.412]]}, "structure_relaxed_in_r2scan": {"lattice_angstrom": [[7.553, 0.0, 0.0], [-3.777, 6.541, 0.0], [-2.549, -1.909, 38.187]], "species": ["Ga", "Ga", "Ti", "Ti", "Ga", "Ga", "Ga", "Ga", "Ti", "Ti", "Ti", "Ti", "C", "C", "C", "C", "C", "C", "C", "C", "C", "C", "C", "C", "C", "C", "C", "C", "C", "C", "C", "C", "C", "C", "C", "C", "C", "C", "C", "C", "C", "C", "C", "C", "C", "C", "C", "C", "C", "C", "C", "C", "C", "C", "C", "C", "C", "C", "C", "C", "C", "C", "C", "C", "C", "C", "C", "C", "C", "C", "C", "C", "C", "C", "C", "C", "C", "C", "C", "C", "C", "C", "C", "C", "C", "C", "C", "C", "C", "C", "C", "C", "C", "C", "C", "C", "C", "C", "C", "C", "C", "C", "C", "C", "C", "C", "C", "C", "C", "C", "C", "C", "C", "C", "C", "C", "C", "C", "C", "C", "C", "C", "C", "C", "C", "C", "C", "C", "C", "C", "C", "C", "C", "C", "C", "C", "C", "C", "C", "C", "C", "C", "C", "C", "C", "C", "C", "C", "C", "C", "C", "C", "C", "C", "C", "C", "C", "C", "C", "C", "C", "C", "C", "C", "C", "C", "C", "C", "C", "C", "C", "C", "C", "C", "C", "C", "C", "C", "C", "C", "C", "C", "C", "C", "C", "C", "C", "C", "C", "C", "C", "C", "C", "C", "Ti", "Ti", "Ti", "Ti", "Ga", "Ga", "Ga", "Ga", "Ti", "Ti", "Ga", "Ga", "Ti", "Ti", "Ga", "Ga", "Ga", "Ga", "Ga", "Ga", "Ti", "Ti", "Ga", "Ga", "Ti", "Ti", "Ga", "Ga", "Ti", "Ti", "Ga", "Ga", "Ti", "Ti", "Ga", "Ga", "Ga", "Ga", "Ga", "Ga", "Ti", "Ti"], "cartesian_positions_angstrom": [[2.529, 1.779, -14.908], [6.314, 1.69, -14.758], [4.475, 3.667, -14.66], [0.569, 3.669, -14.659], [2.526, 5.746, -14.03], [-1.259, 5.687, -13.979], [2.517, 3.401, -12.786], [-1.246, 3.213, -12.575], [4.163, 1.36, -12.509], [0.894, 1.345, -12.509], [4.353, 5.178, -12.216], [0.686, 5.187, -12.221], [2.523, 0.014, -12.073], [2.517, 4.349, -10.567], [0.018, 0.02, -10.568], [5.016, 0.021, -10.569], [-1.26, 2.194, -10.558], [-1.259, 6.524, -10.52], [1.261, 2.17, -10.53], [3.775, 2.169, -10.528], [-0.022, 4.326, -10.478], [-2.495, 4.326, -10.475], [6.294, 0.728, -10.119], [3.773, 5.086, -10.058], [2.518, 2.895, -10.069], [1.26, 5.087, -10.058], [5.03, 2.89, -10.035], [0.005, 2.889, -10.038], [3.776, 0.722, -10.014], [1.258, 0.724, -10.014], [-1.258, 5.068, -9.998], [6.297, 0.728, -8.503], [2.521, 2.908, -8.489], [3.778, 5.093, -8.478], [1.256, 5.092, -8.478], [5.034, 2.897, -8.473], [-0.003, 2.902, -8.474], [3.775, 0.726, -8.467], [1.257, 0.723, -8.467], [-1.259, 5.084, -8.456], [2.517, 5.819, -7.986], [1.261, 3.631, -7.98], [5.039, 1.448, -7.97], [2.515, 1.454, -7.967], [-0.001, 5.815, -7.962], [-0.002, 1.453, -7.97], [-2.518, 5.813, -7.96], [3.776, 3.634, -7.974], [-1.262, 3.627, -7.959], [0.002, 5.814, -6.418], [1.261, 3.637, -6.429], [2.518, 1.454, -6.424], [2.516, 5.813, -6.428], [5.039, 1.452, -6.424], [-0.004, 1.454, -6.423], [-2.519, 5.815, -6.417], [3.774, 3.637, -6.424], [-1.259, 3.629, -6.419], [3.777, 2.18, -5.915], [1.259, 2.182, -5.917], [2.516, 4.362, -5.908], [1.26, 6.541, -5.911], [0.001, 4.359, -5.913], [7.55, 0.0, -5.915], [5.035, 4.36, -5.911], [-1.258, 6.542, -5.906], [6.293, 2.178, -5.902], [3.778, 2.183, -4.372], [1.255, 2.181, -4.373], [2.518, 4.358, -4.364], [5.033, 0.001, -4.369], [0.002, 4.362, -4.371], [3.777, 6.544, -4.372], [6.295, 2.177, -4.361], [-2.521, 4.362, -4.37], [2.517, -0.002, -4.364], [5.036, 2.909, -3.854], [3.775, 5.091, -3.854], [6.293, 0.722, -3.853], [-0.001, 2.91, -3.854], [-1.259, 5.084, -3.855], [1.259, 0.728, -3.855], [2.516, 2.902, -3.856], [1.259, 5.089, -3.855], [3.774, 0.73, -3.855], [5.036, 2.907, -2.313], [3.777, 5.088, -2.313], [6.294, 0.727, -2.313], [0.0, 2.907, -2.313], [-1.259, 5.088, -2.313], [1.259, 0.727, -2.313], [2.518, 2.907, -2.313], [1.259, 5.088, -2.313], [3.777, 0.727, -2.313], [-1.259, 3.634, -1.799], [-2.518, 5.814, -1.799], [0.0, 1.454, -1.799], [1.259, 3.634, -1.799], [0.0, 5.814, -1.799], [2.518, 1.454, -1.799], [3.777, 3.634, -1.799], [2.518, 5.814, -1.799], [5.036, 1.454, -1.799], [-1.259, 3.634, -0.257], [-2.518, 5.814, -0.257], [0.0, 1.454, -0.257], [1.259, 3.634, -0.257], [0.0, 5.814, -0.257], [2.518, 1.454, -0.257], [3.777, 3.634, -0.257], [2.518, 5.814, -0.257], [5.036, 1.454, -0.257], [0.0, 4.361, 0.257], [-1.259, 6.541, 0.257], [1.259, 2.18, 0.257], [2.518, 4.361, 0.257], [1.259, 6.541, 0.257], [3.777, 2.18, 0.257], [5.036, 4.361, 0.257], [0.0, 0.0, 0.257], [-1.259, 2.18, 0.257], [0.0, 4.361, 1.799], [-1.259, 6.541, 1.799], [1.259, 2.18, 1.799], [2.518, 4.361, 1.799], [1.259, 6.541, 1.799], [3.777, 2.18, 1.799], [5.036, 4.361, 1.799], [0.0, 0.0, 1.799], [-1.259, 2.18, 1.799], [1.259, 5.088, 2.313], [3.777, 0.727, 2.313], [2.518, 2.907, 2.313], [3.777, 5.088, 2.313], [6.294, 0.727, 2.313], [5.036, 2.907, 2.313], [-1.259, 5.088, 2.313], [1.259, 0.727, 2.313], [0.0, 2.907, 2.313], [1.26, 5.087, 3.854], [3.778, 0.727, 3.854], [2.519, 2.905, 3.854], [3.777, 5.082, 3.858], [6.292, 0.726, 3.858], [5.034, 2.906, 3.854], [-1.259, 5.088, 3.853], [1.263, 0.727, 3.857], [0.002, 2.904, 3.855], [-1.261, 3.634, 4.361], [0.001, 5.815, 4.364], [0.001, 1.449, 4.367], [2.52, 5.812, 4.369], [1.262, 3.634, 4.364], [2.523, 1.455, 4.372], [-2.519, 5.812, 4.368], [3.776, 3.629, 4.374], [5.032, 1.456, 4.371], [0.003, 5.82, 5.904], [-1.258, 3.633, 5.903], [1.258, 3.634, 5.906], [0.0, 1.449, 5.91], [2.519, 5.815, 5.919], [2.518, 1.453, 5.919], [-2.518, 5.813, 5.919], [5.038, 1.454, 5.917], [3.777, 3.626, 5.931], [-0.001, 4.363, 6.4], [1.256, 2.182, 6.41], [6.299, 2.182, 6.412], [-1.257, 6.545, 6.419], [5.037, 4.355, 6.422], [2.517, 4.356, 6.421], [3.778, 6.537, 6.432], [5.036, 0.006, 6.42], [3.778, 2.174, 6.445], [-0.001, 4.382, 7.942], [1.259, 2.183, 7.958], [-1.257, 2.184, 7.959], [2.515, 0.019, 7.984], [1.263, 6.559, 7.98], [7.554, 0.013, 8.012], [5.033, 4.362, 8.002], [2.521, 4.362, 8.001], [3.776, 2.182, 8.061], [1.236, 5.123, 8.42], [-1.238, 5.122, 8.422], [6.296, 0.737, 8.473], [1.258, 0.736, 8.474], [0.001, 2.926, 8.463], [3.778, 0.717, 8.504], [5.055, 2.886, 8.513], [2.498, 2.888, 8.512], [3.776, 5.101, 8.51], [-0.006, 2.896, 10.016], [-1.948, 4.264, 10.165], [1.946, 4.274, 10.16], [5.907, 1.552, 10.45], [1.625, 1.567, 10.449], [-0.012, 6.24, 10.519], [3.778, 6.055, 10.727], [0.001, 3.774, 11.92], [3.77, 3.715, 11.977], [-1.827, 5.792, 12.6], [1.822, 5.794, 12.601], [3.759, 1.23, 12.7], [-0.01, 1.142, 12.848], [5.672, 2.898, 13.668], [1.866, 2.906, 13.68], [-0.017, 4.971, 14.336], [3.762, 4.963, 14.271], [1.886, 0.518, 14.916], [5.64, 0.516, 14.911], [-0.014, 2.627, 15.573], [3.767, 2.631, 15.574], [-1.915, 4.634, 16.18], [1.884, 4.63, 16.176], [-0.017, 6.379, 16.928], [3.764, 6.393, 16.925], [5.641, 1.794, 17.249], [1.875, 1.804, 17.253], [-0.016, 3.781, 18.066], [3.764, 3.781, 18.061], [-1.893, 5.767, 18.878], [1.874, 5.758, 18.874], [-0.016, 1.169, 19.202], [3.766, 1.183, 19.199], [5.663, 2.928, 19.948], [1.865, 2.932, 19.952], [-0.019, 4.931, 20.553], [3.762, 4.934, 20.555], [1.885, 0.502, 21.215], [5.639, 0.501, 21.211], [-0.015, 2.597, 21.858], [3.765, 2.588, 21.792], [-1.923, 4.659, 22.46], [1.88, 4.652, 22.448]]}}, {"contact_face": "(100)", "contact_strains_percent": [4.8, -5.0], "area_angstrom2": 49.4, "formula": "C162Ga30Ti26", "electron_barrier_eV": 3.81, "hole_barrier_eV": 1.48, "interface_energy_J_per_m2": 2.88, "k_mesh": [4, 4, 1], "largest_force_eV_per_angstrom": 0.242, "relaxation_settled": true, "thickest_mixed_layer_angstrom": 0.0, "contact_atoms": 56, "contact_atoms_over_3.6_angstrom_from_the_semiconductors": 40, "structure_from_the_learned_potential": {"lattice_angstrom": [[7.553, 0.0, 0.0], [-3.777, 6.541, 0.0], [-0.293, 2.744, 36.143]], "species": ["Ga", "Ga", "Ti", "Ti", "Ga", "Ga", "Ga", "Ga", "Ti", "Ti", "Ti", "Ti", "Ti", "C", "C", "C", "C", "C", "C", "C", "C", "C", "C", "C", "C", "C", "C", "C", "C", "C", "C", "C", "C", "C", "C", "C", "C", "C", "C", "C", "C", "C", "C", "C", "C", "C", "C", "C", "C", "C", "C", "C", "C", "C", "C", "C", "C", "C", "C", "C", "C", "C", "C", "C", "C", "C", "C", "C", "C", "C", "C", "C", "C", "C", "C", "C", "C", "C", "C", "C", "C", "C", "C", "C", "C", "C", "C", "C", "C", "C", "C", "C", "C", "C", "C", "C", "C", "C", "C", "C", "C", "C", "C", "C", "C", "C", "C", "C", "C", "C", "C", "C", "C", "C", "C", "C", "C", "C", "C", "C", "C", "C", "C", "C", "C", "C", "C", "C", "C", "C", "C", "C", "C", "C", "C", "C", "C", "C", "C", "C", "C", "C", "C", "C", "C", "C", "C", "C", "C", "C", "C", "C", "C", "C", "C", "C", "C", "C", "C", "C", "C", "C", "C", "C", "C", "C", "C", "C", "C", "C", "C", "C", "C", "C", "C", "Ti", "Ti", "Ti", "Ti", "Ti", "Ga", "Ga", "Ga", "Ga", "Ti", "Ti", "Ga", "Ga", "Ti", "Ti", "Ga", "Ga", "Ga", "Ga", "Ga", "Ga", "Ti", "Ti", "Ga", "Ga", "Ti", "Ti", "Ga", "Ga", "Ti", "Ti", "Ga", "Ga", "Ti", "Ti", "Ga", "Ga", "Ga", "Ga", "Ga", "Ga", "Ti", "Ti"], "cartesian_positions_angstrom": [[3.041, 1.764, -12.98], [1.16, 5.036, -12.866], [3.788, 4.252, -12.605], [5.57, 1.159, -12.606], [0.736, 0.431, -12.145], [-0.983, 3.795, -11.814], [2.581, 5.859, -10.846], [4.692, 2.715, -10.596], [1.372, 3.645, -10.266], [0.06, 5.91, -10.265], [2.445, 1.414, -10.282], [-0.342, 1.634, -10.155], [-2.539, 5.44, -10.152], [5.041, 2.912, -8.497], [1.232, 0.718, -8.504], [2.518, 2.904, -8.503], [3.765, 0.724, -8.498], [1.257, 5.091, -8.477], [0.015, 2.922, -8.476], [-1.242, 5.095, -8.476], [6.287, 0.724, -8.452], [3.772, 5.092, -8.442], [-1.245, 3.645, -8.003], [2.509, 1.453, -8.003], [5.028, 1.45, -7.998], [3.772, 3.638, -7.998], [2.518, 5.82, -7.98], [1.261, 3.628, -7.979], [-0.009, 5.815, -7.977], [-2.518, 5.822, -7.965], [-0.005, 1.449, -7.966], [2.511, 1.456, -6.427], [-1.257, 3.638, -6.427], [2.519, 5.82, -6.419], [1.264, 3.636, -6.414], [3.778, 3.629, -6.429], [-2.515, 5.822, -6.41], [0.005, 5.822, -6.414], [5.03, 1.46, -6.424], [0.003, 1.458, -6.409], [0.005, 4.363, -5.91], [5.04, 0.004, -5.907], [7.551, 0.0, -5.909], [2.521, 0.008, -5.913], [5.034, 4.36, -5.913], [2.521, 4.364, -5.915], [-1.264, 2.183, -5.914], [1.263, 2.183, -5.907], [3.775, 2.182, -5.918], [5.028, -0.001, -4.363], [-0.0, 4.367, -4.36], [5.034, 4.364, -4.362], [-1.258, 6.54, -4.366], [-0.002, 0.006, -4.365], [2.515, 4.359, -4.367], [-1.26, 2.179, -4.369], [1.259, 2.178, -4.363], [3.77, 2.179, -4.369], [5.035, 2.906, -3.861], [3.774, 5.089, -3.855], [6.286, 0.73, -3.857], [-0.004, 2.907, -3.854], [-1.263, 5.086, -3.851], [1.26, 0.726, -3.843], [2.516, 2.906, -3.849], [1.26, 5.09, -3.852], [3.773, 0.73, -3.847], [5.036, 2.907, -2.313], [3.777, 5.088, -2.313], [6.294, 0.727, -2.313], [0.0, 2.907, -2.313], [-1.259, 5.088, -2.313], [1.259, 0.727, -2.313], [2.518, 2.907, -2.313], [1.259, 5.088, -2.313], [3.777, 0.727, -2.313], [-1.259, 3.634, -1.799], [-2.518, 5.814, -1.799], [0.0, 1.454, -1.799], [1.259, 3.634, -1.799], [0.0, 5.814, -1.799], [2.518, 1.454, -1.799], [3.777, 3.634, -1.799], [2.518, 5.814, -1.799], [5.036, 1.454, -1.799], [-1.259, 3.634, -0.257], [-2.518, 5.814, -0.257], [0.0, 1.454, -0.257], [1.259, 3.634, -0.257], [0.0, 5.814, -0.257], [2.518, 1.454, -0.257], [3.777, 3.634, -0.257], [2.518, 5.814, -0.257], [5.036, 1.454, -0.257], [0.0, 4.361, 0.257], [-1.259, 6.541, 0.257], [1.259, 2.18, 0.257], [2.518, 4.361, 0.257], [1.259, 6.541, 0.257], [3.777, 2.18, 0.257], [5.036, 4.361, 0.257], [0.0, 0.0, 0.257], [-1.259, 2.18, 0.257], [0.0, 4.361, 1.799], [-1.259, 6.541, 1.799], [1.259, 2.18, 1.799], [2.518, 4.361, 1.799], [1.259, 6.541, 1.799], [3.777, 2.18, 1.799], [5.036, 4.361, 1.799], [0.0, 0.0, 1.799], [-1.259, 2.18, 1.799], [1.259, 5.088, 2.313], [3.777, 0.727, 2.313], [2.518, 2.907, 2.313], [3.777, 5.088, 2.313], [6.294, 0.727, 2.313], [5.036, 2.907, 2.313], [-1.259, 5.088, 2.313], [1.259, 0.727, 2.313], [0.0, 2.907, 2.313], [1.252, 5.089, 3.854], [3.773, 0.734, 3.856], [2.521, 2.91, 3.853], [3.774, 5.09, 3.854], [6.298, 0.732, 3.849], [5.029, 2.906, 3.852], [-1.255, 5.091, 3.855], [1.257, 0.732, 3.856], [-0.004, 2.914, 3.839], [-1.263, 3.632, 4.355], [1.256, 3.631, 4.356], [-0.001, 5.823, 4.368], [-2.518, 5.817, 4.363], [-0.002, 1.466, 4.362], [2.513, 5.818, 4.359], [2.515, 1.458, 4.366], [3.776, 3.637, 4.366], [5.039, 1.455, 4.36], [1.26, 3.64, 5.901], [-1.261, 3.637, 5.904], [3.782, 3.635, 5.908], [-2.512, 5.827, 5.91], [0.0, 5.823, 5.914], [2.515, 5.821, 5.903], [0.003, 1.458, 5.908], [5.042, 1.456, 5.909], [2.521, 1.462, 5.909], [3.774, 6.542, 6.411], [5.034, 4.371, 6.403], [2.525, 4.366, 6.408], [-0.005, 4.367, 6.406], [1.263, 2.181, 6.413], [-1.251, 2.188, 6.425], [1.261, 6.551, 6.416], [3.785, 2.18, 6.413], [-1.257, 6.552, 6.424], [1.252, 2.184, 7.966], [-0.0, 4.36, 7.961], [5.042, 4.373, 7.971], [2.51, 4.359, 7.969], [3.782, 6.549, 7.977], [6.301, 2.184, 8.0], [3.783, 2.187, 7.987], [-1.27, 6.538, 7.999], [1.263, 6.536, 7.988], [1.261, 5.082, 8.442], [2.516, 2.908, 8.435], [-1.274, 5.083, 8.473], [1.245, 0.717, 8.474], [3.768, 5.085, 8.469], [5.047, 2.919, 8.485], [6.298, 0.731, 8.489], [0.02, 2.924, 8.501], [3.776, 0.724, 8.5], [0.02, 4.752, 10.147], [1.587, 2.018, 10.148], [-1.192, 2.221, 10.268], [4.97, 4.266, 10.26], [3.663, 6.535, 10.26], [4.105, 0.93, 10.598], [2.448, 4.33, 10.852], [-1.546, 6.383, 11.812], [0.501, 3.212, 12.142], [1.235, 5.928, 12.604], [3.222, 2.482, 12.604], [3.863, 5.148, 12.871], [5.755, 1.885, 12.971], [0.632, 1.094, 13.655], [-1.262, 4.378, 13.664], [3.3, 0.464, 14.281], [1.558, 3.82, 14.337], [4.252, 3.182, 14.937], [2.352, 6.476, 14.936], [-2.454, 5.865, 15.571], [-0.501, 2.629, 15.57], [2.153, 1.968, 16.183], [0.252, 5.259, 16.183], [4.616, 1.224, 16.932], [2.73, 4.497, 16.952], [7.256, 0.572, 17.257], [5.372, 3.834, 17.257], [-1.411, 6.467, 18.071], [0.478, 3.196, 18.07], [3.134, 2.554, 18.882], [1.25, 5.816, 18.881], [3.888, 5.165, 19.209], [5.775, 1.894, 19.185], [0.698, 1.126, 19.952], [-1.203, 4.419, 19.951], [3.408, 0.526, 20.568], [1.457, 3.759, 20.567], [4.25, 3.205, 21.205], [2.37, 6.461, 21.205], [-2.343, 5.927, 21.857], [-0.6, 2.573, 21.798], [2.215, 2.008, 22.485], [0.318, 5.289, 22.482]]}, "structure_relaxed_in_r2scan": {"lattice_angstrom": [[7.553, 0.0, 0.0], [-3.777, 6.541, 0.0], [-0.364, 2.704, 36.192]], "species": ["Ga", "Ga", "Ti", "Ti", "Ga", "Ga", "Ga", "Ga", "Ti", "Ti", "Ti", "Ti", "Ti", "C", "C", "C", "C", "C", "C", "C", "C", "C", "C", "C", "C", "C", "C", "C", "C", "C", "C", "C", "C", "C", "C", "C", "C", "C", "C", "C", "C", "C", "C", "C", "C", "C", "C", "C", "C", "C", "C", "C", "C", "C", "C", "C", "C", "C", "C", "C", "C", "C", "C", "C", "C", "C", "C", "C", "C", "C", "C", "C", "C", "C", "C", "C", "C", "C", "C", "C", "C", "C", "C", "C", "C", "C", "C", "C", "C", "C", "C", "C", "C", "C", "C", "C", "C", "C", "C", "C", "C", "C", "C", "C", "C", "C", "C", "C", "C", "C", "C", "C", "C", "C", "C", "C", "C", "C", "C", "C", "C", "C", "C", "C", "C", "C", "C", "C", "C", "C", "C", "C", "C", "C", "C", "C", "C", "C", "C", "C", "C", "C", "C", "C", "C", "C", "C", "C", "C", "C", "C", "C", "C", "C", "C", "C", "C", "C", "C", "C", "C", "C", "C", "C", "C", "C", "C", "C", "C", "C", "C", "C", "C", "C", "C", "Ti", "Ti", "Ti", "Ti", "Ti", "Ga", "Ga", "Ga", "Ga", "Ti", "Ti", "Ga", "Ga", "Ti", "Ti", "Ga", "Ga", "Ga", "Ga", "Ga", "Ga", "Ti", "Ti", "Ga", "Ga", "Ti", "Ti", "Ga", "Ga", "Ti", "Ti", "Ga", "Ga", "Ti", "Ti", "Ga", "Ga", "Ga", "Ga", "Ga", "Ga", "Ti", "Ti"], "cartesian_positions_angstrom": [[3.029, 1.756, -12.998], [1.195, 5.05, -12.903], [3.807, 4.235, -12.619], [5.562, 1.172, -12.61], [0.736, 0.433, -12.142], [-0.99, 3.791, -11.808], [2.61, 5.846, -10.906], [4.664, 2.694, -10.568], [1.428, 3.646, -10.318], [0.116, 5.958, -10.312], [2.439, 1.405, -10.321], [-0.373, 1.641, -10.141], [-2.531, 5.41, -10.148], [5.04, 2.912, -8.5], [1.246, 0.719, -8.484], [2.516, 2.9, -8.489], [3.773, 0.73, -8.487], [1.276, 5.097, -8.484], [0.025, 2.931, -8.471], [-1.224, 5.094, -8.472], [6.293, 0.72, -8.433], [3.77, 5.092, -8.438], [-1.245, 3.64, -8.012], [2.516, 1.451, -7.984], [5.034, 1.455, -8.002], [3.772, 3.634, -8.006], [2.528, 5.82, -7.99], [1.268, 3.64, -7.977], [0.01, 5.819, -7.977], [-2.512, 5.819, -7.968], [0.007, 1.456, -7.965], [2.515, 1.453, -6.415], [-1.255, 3.637, -6.431], [2.519, 5.817, -6.42], [1.265, 3.64, -6.413], [3.779, 3.631, -6.431], [-2.512, 5.813, -6.408], [0.01, 5.818, -6.413], [5.034, 1.455, -6.428], [0.002, 1.459, -6.408], [0.003, 4.364, -5.915], [5.041, 0.003, -5.91], [7.554, 0.001, -5.913], [2.524, 0.0, -5.911], [5.038, 4.358, -5.918], [2.523, 4.364, -5.918], [-1.26, 2.185, -5.919], [1.262, 2.186, -5.909], [3.778, 2.182, -5.917], [5.04, 0.002, -4.364], [0.001, 4.358, -4.367], [5.039, 4.361, -4.369], [-1.26, 6.541, -4.363], [0.002, -0.002, -4.366], [2.52, 4.362, -4.372], [-1.259, 2.183, -4.371], [1.262, 2.181, -4.362], [3.776, 2.178, -4.368], [5.036, 2.908, -3.857], [3.778, 5.085, -3.856], [6.299, 0.73, -3.856], [0.001, 2.906, -3.855], [-1.256, 5.088, -3.855], [1.258, 0.727, -3.854], [2.521, 2.911, -3.855], [1.259, 5.087, -3.856], [3.778, 0.725, -3.855], [5.036, 2.907, -2.313], [3.777, 5.088, -2.313], [6.294, 0.727, -2.313], [0.0, 2.907, -2.313], [-1.259, 5.088, -2.313], [1.259, 0.727, -2.313], [2.518, 2.907, -2.313], [1.259, 5.088, -2.313], [3.777, 0.727, -2.313], [-1.259, 3.634, -1.799], [-2.518, 5.814, -1.799], [0.0, 1.454, -1.799], [1.259, 3.634, -1.799], [0.0, 5.814, -1.799], [2.518, 1.454, -1.799], [3.777, 3.634, -1.799], [2.518, 5.814, -1.799], [5.036, 1.454, -1.799], [-1.259, 3.634, -0.257], [-2.518, 5.814, -0.257], [0.0, 1.454, -0.257], [1.259, 3.634, -0.257], [0.0, 5.814, -0.257], [2.518, 1.454, -0.257], [3.777, 3.634, -0.257], [2.518, 5.814, -0.257], [5.036, 1.454, -0.257], [0.0, 4.361, 0.257], [-1.259, 6.541, 0.257], [1.259, 2.18, 0.257], [2.518, 4.361, 0.257], [1.259, 6.541, 0.257], [3.777, 2.18, 0.257], [5.036, 4.361, 0.257], [0.0, 0.0, 0.257], [-1.259, 2.18, 0.257], [0.0, 4.361, 1.799], [-1.259, 6.541, 1.799], [1.259, 2.18, 1.799], [2.518, 4.361, 1.799], [1.259, 6.541, 1.799], [3.777, 2.18, 1.799], [5.036, 4.361, 1.799], [0.0, 0.0, 1.799], [-1.259, 2.18, 1.799], [1.259, 5.088, 2.313], [3.777, 0.727, 2.313], [2.518, 2.907, 2.313], [3.777, 5.088, 2.313], [6.294, 0.727, 2.313], [5.036, 2.907, 2.313], [-1.259, 5.088, 2.313], [1.259, 0.727, 2.313], [0.0, 2.907, 2.313], [1.261, 5.09, 3.856], [3.779, 0.724, 3.857], [2.512, 2.908, 3.856], [3.779, 5.084, 3.855], [6.291, 0.726, 3.855], [5.037, 2.911, 3.855], [-1.264, 5.089, 3.855], [1.261, 0.729, 3.854], [0.002, 2.904, 3.855], [-1.256, 3.636, 4.364], [1.255, 3.637, 4.37], [-0.002, 5.811, 4.368], [-2.52, 5.819, 4.368], [-0.001, 1.45, 4.365], [2.521, 5.814, 4.368], [2.522, 1.454, 4.367], [3.774, 3.629, 4.368], [5.035, 1.458, 4.369], [1.259, 3.632, 5.917], [-1.259, 3.634, 5.912], [3.775, 3.634, 5.914], [-2.52, 5.812, 5.916], [-0.003, 5.822, 5.918], [2.52, 5.813, 5.914], [-0.002, 1.453, 5.912], [5.037, 1.451, 5.918], [2.524, 1.45, 5.916], [3.775, 6.541, 6.414], [5.032, 4.358, 6.413], [2.518, 4.36, 6.418], [-0.003, 4.367, 6.41], [1.262, 2.172, 6.41], [-1.256, 2.183, 6.418], [1.262, 6.541, 6.429], [3.783, 2.18, 6.426], [-1.264, 6.54, 6.433], [1.256, 2.181, 7.967], [-0.001, 4.358, 7.97], [5.028, 4.358, 7.978], [2.51, 4.352, 7.989], [3.769, 6.537, 7.978], [6.299, 2.181, 7.986], [3.785, 2.178, 8.001], [-1.268, 6.536, 8.014], [1.264, 6.542, 8.004], [1.272, 5.085, 8.44], [2.526, 2.912, 8.434], [-1.29, 5.082, 8.473], [1.238, 0.704, 8.472], [3.761, 5.079, 8.486], [5.044, 2.906, 8.488], [6.296, 0.733, 8.491], [0.015, 2.916, 8.485], [3.776, 0.723, 8.503], [0.017, 4.77, 10.149], [1.635, 1.994, 10.143], [-1.175, 2.231, 10.324], [4.925, 4.217, 10.315], [3.612, 6.532, 10.32], [4.153, 0.944, 10.568], [2.43, 4.331, 10.897], [-1.521, 6.389, 11.808], [0.53, 3.208, 12.142], [1.238, 5.947, 12.616], [3.258, 2.469, 12.607], [3.847, 5.13, 12.899], [5.79, 1.885, 13.0], [0.655, 1.078, 13.657], [-1.258, 4.389, 13.652], [3.32, 0.466, 14.297], [1.558, 3.806, 14.34], [4.259, 3.178, 14.953], [2.36, 6.463, 14.958], [-2.454, 5.856, 15.608], [-0.498, 2.62, 15.584], [2.156, 1.961, 16.207], [0.255, 5.248, 16.202], [4.6, 1.202, 16.954], [2.715, 4.48, 16.968], [7.231, 0.547, 17.291], [5.355, 3.807, 17.292], [-1.436, 6.444, 18.095], [0.453, 3.173, 18.095], [3.104, 2.538, 18.897], [1.228, 5.799, 18.899], [3.858, 5.144, 19.235], [5.744, 1.866, 19.222], [0.65, 1.097, 19.988], [-1.251, 4.385, 19.983], [3.359, 0.489, 20.581], [1.404, 3.725, 20.605], [4.198, 3.167, 21.237], [2.321, 6.423, 21.232], [-2.416, 5.878, 21.892], [-0.652, 2.54, 21.849], [2.161, 1.956, 22.538], [0.248, 5.266, 22.532]]}}], "notes_on_the_results": {"notes": ["the search could add or remove atoms at the chemical potentials given, as if from a reservoir, and the interface energy includes what that gained; had the two crystals been their only source, with pure elements left over, the same cells would give 3.38 J/m², or less if those elements reacted in turn"]}, "run_times": ["structure search with the learned potential PET-MAD, 2 runs (218 to 236 atoms): 1,532 to 1,706 s each on 16 vCPUs (AMD EPYC).", "r²SCAN relaxation in our DFT code, 2 runs (218 to 236 atoms): 371 to 376 s each on 16 vCPUs (AMD EPYC).", "r²SCAN single point in our DFT code (236 atoms): 753 s on 16 vCPUs (AMD EPYC).", "r²SCAN single point in our DFT code (218 atoms): 208 s on 16 vCPUs (AMD EPYC)."]}